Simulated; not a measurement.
{"formula": "K3LiZn2H8", "space_group": "P-3m1", "property": "band gap under pressure", "method": {"name": "r²SCAN, from cells of slightly less and more volume with the shape and atoms relaxed, at 0 K", "program": "dft", "known_error": "In our tests of r²SCAN on nine mostly stiff crystals without moments, the gap's dE/d ln V was on average 1.0 eV from the measured one and its dE/dP 7 meV per GPa, though a soft crystal's error per GPa can be many times that."}, "notes": ["The remaining notes are on the crystal's structure and ground state.", "The gap in r²SCAN is typically 20 to 30% too narrow, by our tests."], "caution": "Some of these results are doubtful; see the notes after them.", "structure": {"cell": {"a": 5.59, "c": 7.397}, "sites": [["K", "1a", 0, 0, 0], ["K", "2d", "1/3", "2/3", 0.3245], ["Li", "1b", 0, 0, 0.5], ["Zn", "2d", "1/3", "2/3", 0.7559], ["H", "2d", "1/3", "2/3", 0.972], ["H", "6i", 0.1746, 0.8254, 0.6687]], "relaxed_in": "r²SCAN", "starting_structure": "a calculated one from the Alexandria database"}, "values": {"gap_slope_with_pressure_meV_per_GPa": -2.4, "gap_slope_with_log_volume_eV": 0.05, "least_direct_gap_slope_with_log_volume_eV": -2.8, "hydrostatic_bulk_modulus_GPa": 22.3}, "ground_state": {"method": "r²SCAN", "program": "dft", "energy_above_hull_meV_per_atom": 4, "band_gap_eV": 4.51, "magnetic_order": "none"}, "notes_on_the_results": {"notes": ["With 2% less and more volume (steps of 0.02 in ln V), and the shape and atoms relaxed, the pressure changes by +0.46 and −0.43 GPa, which is a bulk modulus of 22.3 GPa. Each 1% of volume changes a by 0.32% and c by 0.35%.", "The r²SCAN gap changes by −2 meV when squeezed and by 0 meV when stretched, so dE/d ln V is 0.05 eV and dE/dP is −2.4 meV per GPa. The two sides differ, so that slope is rough.", "The least direct gap changes by +54 meV when squeezed and by −58 meV when stretched, so its dE/d ln V is −2.80 eV and its dE/dP is 125.3 meV per GPa.", "A slope of under 1 eV in the volume is within the method's error, so even its sign is unsure."]}, "run_times": {"this_property": ["r²SCAN relaxation in a fixed cell, 7 runs (14 atoms, 240 k-points): from 3 s to 5 s (both of those: 1 step) on 16 vCPUs (AMD EPYC), summing to 30 s.", "r²SCAN single point with band energies, 3 runs (14 atoms, 48 k-points): from 7 s (bands at 32 k-points) to 7 s (bands at 38 k-points) on 4 vCPUs (AMD EPYC), summing to 21 s.", "Together these used 9.4 vCPU-minutes."]}}